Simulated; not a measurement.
{"formula": "InSiSe3", "space_group": "P-31m", "property": "point defect", "of": {"defect": "Se vacancy"}, "method": {"name": "HSE06 supercell at one k-point, with the atoms held where r²SCAN+rVV10 left them after a search in PBEsol, and corrected for its size", "program": "VASP 6.6.1, with our DFT code for the band gap and the permittivities, and pydefect 0.10.1 for the correction", "known_error": "Seven anion vacancies' levels were 0.5 eV from measured ones on average."}, "notes": ["Charges from +2 to −2 were calculated, in a supercell of 60 atoms whose images lie 11.3 Å apart. There, at one mean-value k-point, away from Γ, VASP relaxed 15 defect structures with PBEsol, and then, with r²SCAN+rVV10, the best at each charge that the defect held. A relaxation stops, often at its first step in the second functional, once it is predicted to gain under 4 meV more in the first or 8 meV in the second, and that gain is counted. One that runs out of steps may have up to 50 meV left. The size correction (after Kumagai and Oba) uses a static permittivity of 6.4 to 16.7 by axis.", "The remaining notes are on the crystal's structure and ground state.", "The gap in r²SCAN+rVV10 is typically 20 to 30% too narrow, by our tests."], "structure": {"cell": {"a": 6.519, "c": 6.788}, "sites": [["In", "2c", "1/3", "2/3", 0], ["Si", "2e", 0, 0, 0.1677], ["Se", "6k", 0.3362, 0, 0.2608]], "relaxed_in": "r²SCAN+rVV10", "starting_structure": "a calculated one, made by putting other elements into a structure from the Materials Project or the Crystallography Open Database and relaxing it with the learned potential PET-OMat"}, "values": {"host_band_gap_eV": 1.64, "stable_charges": [2, 1, 0], "transition_levels": [{"charges": "+2/+1", "above_valence_band_eV": 0.45, "below_conduction_band_eV": 1.18}, {"charges": "+1/0", "above_valence_band_eV": 0.73, "below_conduction_band_eV": 0.9}]}, "ground_state": {"method": "r²SCAN+rVV10", "program": "our DFT code", "energy_above_hull_meV_per_atom": 0, "magnetic_order": "none"}, "notes_on_the_results": {"notes": ["VASP then ran HSE06 on five of the defect's structures and on the perfect cell, with the atoms held. Those are the states that were stable in r²SCAN or might become so, and the hybrid hasn't tested any other charge. The valence-band top is the perfect cell's highest level, moved by r²SCAN's step from its k-point to the true top, and the gap of 1.6 eV is HSE06's by our DFT code.", "As the Fermi level rises through the gap, the defect's charge goes from +2 to +1, then 0. (+2/+1) lies 0.45 eV above the valence-band top and 1.18 eV below the conduction-band bottom. (+1/0) lies 0.73 eV above the valence-band top and 0.90 eV below the conduction-band bottom. No negative state was found to be stable in the gap (though the crossing (0/−1) lies only 0.31 eV inside the conduction band).", "Counting from the valence-band top, the study from r²SCAN+rVV10's energies, in the same gap, has (+2/+1) at 0.37 eV; (+1/0) at 0.69 eV.", "At a charge of 0, its nearest Si (at first 2.28 Å away) moves about 0.35 Å inwards. At a charge of +1, with one unpaired electron and 47% of the atoms' spin on one Si, its nearest Si (at first 2.28 Å away) moves by under 0.05 Å on average. At a charge of +2, its nearest Si (at first 2.28 Å away) moves about 0.5 Å outwards."]}, "run_times": {"this_property": ["Our DFT code, r²SCAN single point, 2 runs (10 atoms): 7 s (4×4×4 k-mesh) and 15 s (192 k-points) on 4 vCPUs (Intel Xeon).", "Our DFT code, r²SCAN single point with band energies, 4 runs (10 atoms): from 7 s (4×4×4 k-mesh, bands at 15 k-points) to 13 s (4×4×4 k-mesh, bands at 55 k-points) on 4 vCPUs, summing to 40 s.", "Our DFT code, HSE06 single point with band energies (10 atoms, 4×4×4 k-mesh, bands at 3 k-points): 64 s on 16 vCPUs (AMD EPYC).", "Our DFT code, r²SCAN DFPT Γ-point phonons, permittivity and Born charges with their ground state (10 atoms, 4×4×4 k-mesh, 6×6×6 k-mesh for the density and further k-points of its own for the field's response): 80 s on 16 vCPUs (AMD EPYC).", "pydefect, finite-size charge corrections, 20 runs: 2 to 4 s each on 4 vCPUs, summing to 44 s.", "Its runs, timed or not, include those on the perfect crystal, and the semilocal search for the defect's structures."]}}